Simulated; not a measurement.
{"formula": "LiNdTi2O6", "space_group": "Pmc2_1", "property": "band gap under pressure", "method": {"name": "r²SCAN, from cells of slightly less and more volume with the shape and atoms relaxed, at 0 K", "program": "our DFT code", "known_error": "In our tests of r²SCAN on nine mostly stiff crystals without moments, the gap's dE/d ln V was on average 1.0 eV from the measured one and its dE/dP 7 meV per GPa, though a soft crystal's error per GPa can be many times that; none of those tests used our PAW files with 4f in the core."}, "notes": ["The remaining notes are on the crystal's structure and ground state.", "Nd is calculated as trivalent, with its 4f electrons held in the core, so their moment and levels are left out. Its PAW file is pslibrary's, regenerated with an added f projector that was set by agreement with VASP.", "The gap in r²SCAN is usually too narrow, but the 4f levels that are left out, above all Pr's and Tb's, can really lie inside a wide gap, and make the real one narrower still."], "caution": "Some of these results are doubtful; see the notes after them.", "structure": {"cell": {"a": 7.62, "b": 5.329, "c": 5.54}, "sites": [["Li", "2a", 0, 0.2106, 0], ["Nd", "2b", 0.5, 0.2354, 0.0782], ["Ti", "4c", 0.2332, 0.2619, 0.6006], ["O", "2a", 0, 0.1521, 0.6319], ["O", "2b", 0.5, 0.3257, 0.647], ["O", "4c", 0.2135, 0.4439, 0.9342], ["O", "4c", 0.2976, 0.0398, 0.3548]], "relaxed_in": "r²SCAN", "starting_structure": "a calculated one from the Materials Project"}, "values": {"gap_slope_with_pressure_meV_per_GPa": null, "gap_slope_with_log_volume_eV": null, "least_direct_gap_slope_with_log_volume_eV": null, "hydrostatic_bulk_modulus_GPa": 138}, "ground_state": {"method": "r²SCAN", "program": "our DFT code", "energy_above_hull_meV_per_atom": 13, "band_gap_eV": 3.53, "magnetic_order_without_4f_moments": "none"}, "notes_on_the_results": {"notes": ["With 2% less and more volume (steps of 0.02 in ln V), and the shape and atoms relaxed, the pressure changes by +2.97 and −2.56 GPa, which is a bulk modulus of 138 GPa. Each 1% of volume changes a by 0.16%, b by 0.30% and c by 0.54%.", "The r²SCAN gap changes by −31 meV when squeezed and by +13 meV when stretched. Those make no single slope. The squeezed side alone gives a dE/d ln V of 1.53 eV and the stretched side 0.65, and neither counts as a result.", "The least direct gap changes by −25 meV when squeezed and by +35 meV when stretched. Those make no single slope. The squeezed side alone gives a dE/d ln V of 1.25 eV and the stretched side 1.76, and neither counts as a result."]}, "run_times": {"this_property": ["Our DFT code, r²SCAN relaxation in a fixed cell, 8 runs (20 atoms, 200 k-points): from 28 s (3 steps) to 46 s (6 steps) on 16 vCPUs (AMD EPYC), summing to 5.2 min.", "Our DFT code, r²SCAN single point with band energies, 3 runs (20 atoms, bands at 57 k-points): from 11 s to 13 s (both of those: 36 k-points) on 16 vCPUs (AMD EPYC), summing to 37 s.", "Together these used 92 vCPU-minutes."]}}